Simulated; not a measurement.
{"title": "The binding of Cu–Ti pairs in Al", "host": {"structure": "face-centred cubic", "space_group": "Fm-3m (225)", "sites_in_the_supercell": 108, "its_shortest_side_Å": 12.0}, "method": "Plane-wave PAW DFT in VASP 6.6.1, at 0 K and with no zero-point energy, in one periodic supercell of the ideal crystal. The learned potential PET-MAD proposed starts, and r²SCAN relaxed them. PBEsol and RPBE are single points on those structures, scaled to each one's own volume, and might themselves prefer others. r²SCAN is corrected to a denser k-mesh, on which the other two ran self-consistently. All three share r²SCAN's correction for elastic images. Relaxations were at a fixed lattice, at 420 eV on a 2×2×2 shifted mesh. The pairs' began shaken, and any symmetry that they nearly ended with was then made exact. The guests' values are from final single points at 500 eV, on a 4×4×4 shifted mesh in r²SCAN, with Gaussian smearing of 0.2 eV extrapolated to none. The denser mesh is 6×6×6 shifted, with r²SCAN's density held, so VASP warns of its stress and forces, which aren't used. The potential relaxed 15 placings of the pair, and r²SCAN 3 of those: the nearest few, and the potential's lowest. So a lower form, or a bound one further apart, can have been missed. Alone, Ti was first relaxed without spin, and then given a starting moment in the final point. No lone moment over 0.15 μB lasted, and the pairs ran without spin. A run with spin began with a few cycles of PBEsol+U, which aren't meant to converge, so that its moments started full. No value has a U.", "definitions": "A binding energy is the total energy of the two lone guests' cells, less that of the pair's cell and the perfect one, so it's positive where they attract. It's corrected for each cell's elastic energy with its periodic images, by point dipoles in an anisotropic continuum, from r²SCAN's stresses and stiffness in all three methods. Each guest is on the site that r²SCAN found lowest for it alone, of those listed as tried, and may shift in a pair. Only the lowest place of each sort is given, and another, such as a second kind of void, can lie within 0.03 eV. The host lacks only the atoms that the guests replace. No further vacancy, antisite or third guest takes part, and nothing precipitates, though any of those may lie far lower. Spins are collinear, with no spin–orbit coupling. A relaxation volume is that by which the free crystal would swell, and a moment is that in the atom's own sphere. A guest's neighbours are the host's atoms up to 0.35 Å beyond its nearest. A lone guest's offset of under 0.1 Å from its site may only be left from a shaken start.", "lab_check": "Pairs of two substitutional guests narrowly missed one of our marks against measurements. For five first-neighbour pairs of In in Cu and Ag, measured by perturbed angular correlation (tabulated by Baumvol et al., Phys. Rev. B 22, 5115), r²SCAN's mean error is 0.032 eV, or 29% of their mean binding, where the mark was 30%. But its mean error in their differences is 78% of the mean difference, where the mark was 70%. The sign is right in those five, and in five of six others of In in Ag (measured by Sternik and Królas). The sixth, In–Mn, attracts in the lab, while r²SCAN finds next to no binding. No other host, and no non-metal guest, was checked.", "known_errors": "The cell's size is probably the largest error. Going from 108 to 256 atoms moved r²SCAN's binding energy of the closest pair by 0.004 eV (2%) for Al–Al in Cu and 0.005 (10%) for Cu–Cu in Al, but by 0.08 (48%) for Ti–O in Al, whose greatest fell by 0.06 (60%). So one of under about 0.1 eV may be the cell's, even where the methods agree. Relaxing at the coarser settings can leave 0.02 eV, which is 20% of a weak binding of 0.1 eV. In five cases, denser meshes moved r²SCAN's by up to 0.024 eV (at most 14% of a case's largest), and the other two methods', with the shared correction, by up to 0.04 (at most 42%). In two, a higher cutoff with harder datasets moved them by up to 0.008 eV (5%). Those tests moved a lone guest's relaxation volume by up to 1.3 Å³ (20%). A harder search with the same potential, from another seed, found no lower pair in 6 of 6 cases. All these tests were in Al or Cu, but for one of the self-consistent mesh in Mo. Halving the smearing moves a binding energy by 0.005 eV on average (5% of a weak one), and by up to 0.025. No second code has repeated these values.", "host's_volume_per_atom_Å³": {"r²SCAN": 15.85, "PBEsol": 16.19, "RPBE": 16.76}, "lone_guests_in_r²SCAN": {"Cu": {"site": "in place of Al", "neighbours_Å": "12 Al at 2.78", "off_its_site_Å": 0.0, "Bader_charge": -0.82, "relaxation_volume_Å³": -6.3, "principal_elastic_dipoles_eV": [-3.7, -3.7, -3.7]}, "Ti": {"site": "in place of Al", "neighbours_Å": "12 Al at 2.80", "off_its_site_Å": 0.0, "Bader_charge": 0.92, "moment_μB": 0.0, "relaxation_volume_Å³": 0.8, "principal_elastic_dipoles_eV": [0.5, 0.5, 0.5]}}, "pairs": [{"distance_Å": 2.91, "binding_energy_eV": {"r²SCAN": -0.053, "PBEsol": -0.051, "RPBE": -0.058}, "of_which_the_corrections_eV": {"for_images": -0.002, "r²SCAN's_to_the_densest_mesh": 0.086}, "r²SCAN": {"their_sites'_distance_Å": 2.82, "shared_neighbours": 4, "host's_largest_move_Å": 0.06, "Cu": {"neighbours_Å": "1 Al at 2.71, 4 Al at 2.75, 2 Al at 2.77, 4 Al at 2.80", "off_its_site_Å": 0.07, "Bader_charge": -0.89}, "Ti": {"neighbours_Å": "4 Al at 2.78, 5 Al at 2.79, 2 Al at 2.80", "off_its_site_Å": 0.01, "Bader_charge": 0.92}}}, {"distance_Å": 4.03, "binding_energy_eV": {"r²SCAN": 0.005, "PBEsol": 0.014, "RPBE": 0.009}, "of_which_the_corrections_eV": {"for_images": -0.001, "r²SCAN's_to_the_densest_mesh": 0.076}, "r²SCAN": {"their_sites'_distance_Å": 3.99, "shared_neighbours": 4, "host's_largest_move_Å": 0.05, "Cu": {"neighbours_Å": "4 Al at 2.75, 4 Al at 2.77, 4 Al at 2.81", "off_its_site_Å": 0.05, "Bader_charge": -0.83}, "Ti": {"neighbours_Å": "8 Al at 2.80, 4 Al at 2.81", "off_its_site_Å": 0.0, "Bader_charge": 0.91}}}, {"distance_Å": 4.85, "binding_energy_eV": {"r²SCAN": 0.033, "PBEsol": 0.034, "RPBE": 0.029}, "of_which_the_corrections_eV": {"for_images": -0.002, "r²SCAN's_to_the_densest_mesh": 0.076}, "r²SCAN": {"their_sites'_distance_Å": 4.88, "shared_neighbours": 2, "host's_largest_move_Å": 0.05, "Cu": {"neighbours_Å": "5 Al at 2.77, 4 Al at 2.78, 3 Al at 2.80", "off_its_site_Å": 0.02, "Bader_charge": -0.85}, "Ti": {"neighbours_Å": "8 Al at 2.80, 4 Al at 2.81", "off_its_site_Å": 0.01, "Bader_charge": 0.92}}}], "greatest_binding_energy_of_these_eV": {"r²SCAN": 0.033, "PBEsol": 0.034, "RPBE": 0.029}, "the_methods'_agreement": {"the_closest_form": "repels in r²SCAN, PBEsol and RPBE", "each_method's_lowest_form": "attracts in r²SCAN, PBEsol and RPBE", "methods_that_prefer_another_form_than_r²SCAN's_by_over_0.02_eV": "none"}, "pairing_constant": {"about": "The number of pairs over the product of the lone guests' numbers, all three counted per host atom, in a dilute solution at equilibrium. It's summed over the listed forms that bind, each by its number of orientations, and has no vibrational or magnetic entropy, so it's good only to an order of magnitude at best. It's less sure where a lone guest rattles on its site, as F does in Cu, whose 24 orientations could as well count as one. The guests may not move fast enough to reach it.", "log10_at_100_°C": {"r²SCAN": 1.9, "PBEsol": 1.9, "RPBE": 1.8}, "log10_at_400_°C": {"r²SCAN": 1.7, "PBEsol": 1.7, "RPBE": 1.7}}, "atoms_near_r²SCAN's_lowest_pair_Å": "Cu 0.00 0.00 0.00; Ti 3.96 1.98 -1.98; Al -0.02 1.96 -1.96; Al -0.01 1.95 1.97; Al -0.01 -1.97 -1.95; Al 1.97 1.96 0.00; Al 1.97 0.00 -1.96; Al 1.96 -0.01 1.97; Al -1.98 1.95 0.01; Al 1.96 -1.97 0.01; Al -1.98 -0.01 -1.95; Al -1.98 -0.01 1.98; Al 1.99 1.98 -3.96; Al -1.98 -1.98 0.01; Al 1.99 3.96 -1.98; Al 3.98 0.00 0.00; Al 3.97 3.96 0.00; Al 3.97 0.00 -3.96; Al 5.95 1.98 0.00; Al -0.02 -1.98 1.98; Al 5.95 0.00 -1.98; Al 3.97 3.96 -3.96; Al 5.95 1.98 -3.96; Al 5.95 3.96 -1.98", "doubts": ["Some of these results are doubtful; see the notes after them."], "notes_on_the_results": {"doubts": ["At 2.91, 4.03 and 4.85 Å, the correction to the densest mesh is over half the size of r²SCAN's binding energy, and a denser one could change it again. The methods share that mesh, so their agreement doesn't test it."]}, "run_times": ["a reference's energy against its size, by r²SCAN in VASP (1 atoms): 53 s on 32 vCPUs (AMD EPYC).", "a reference's energy against its size, by PBEsol in VASP (1 atoms): 31 s on 32 vCPUs (AMD EPYC).", "a reference's energy against its size, by RPBE in VASP (1 atoms): 35 s on 32 vCPUs (AMD EPYC).", "a relaxation by r²SCAN at the quick settings, in VASP, 6 runs (108 atoms): 159 to 1,401 s each on 32 vCPUs (AMD EPYC, Intel Xeon).", "the strained host, for its stiffness, by r²SCAN in VASP, 6 runs (1 atoms): 191 to 357 s each on 32 vCPUs (AMD EPYC).", "tests of the perfect cell for a distortion and a moment, by r²SCAN in VASP (108 atoms): 1,274 s on 32 vCPUs (AMD EPYC).", "a single point by r²SCAN at the final settings, and on a denser mesh with its density held, in VASP, 6 runs (108 atoms): 984 to 3,914 s each on 32 vCPUs (AMD EPYC, Intel Xeon).", "a search with the learned potential PET-MAD, 3 runs: 35 to 61 s each on 8 vCPUs (AMD EPYC, Intel Xeon).", "a single point by PBEsol at the final settings, in VASP, 6 runs (108 atoms): 220 to 2,585 s each on 32 vCPUs (AMD EPYC, Intel Xeon).", "a single point by RPBE at the final settings, in VASP, 6 runs (108 atoms): 363 to 2,231 s each on 32 vCPUs (AMD EPYC, Intel Xeon)."]}